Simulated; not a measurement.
{"formula": "Ca4Al6WO16", "space_group": "I-43m", "property": "relaxed structure and ground state", "method": {"name": "r²SCAN", "program": "VASP 6.6.1", "in_general": "The crystal is relaxed with density functional theory in VASP, a plane-wave PAW code, using r²SCAN, a meta-GGA functional, with spin. DFT starts from a learned potential's guess (PET-MAD or PET-OMat) where that lies near the starting structure, and from the starting structure too where the guess goes far. A few collinear magnetic orders are tried wherever a moment survives, and the relaxation keeps the starting symmetry unless such an order lowers it. All this is at 0 K, for perfectly ordered crystals, without zero-point energy, spin–orbit coupling, a Hubbard U or long-range dispersion forces. VASP gives the energies, forces and stresses, and our own optimiser moves the atoms and the cell, with the stress corrected for the finite cutoff."}, "structure": {"cell": {"a": 9.358}, "sites": [["Ca", "8c", 0.2499, 0.2499, 0.2499], ["Al", "12d", 0.25, 0.5, 0], ["W", "2a", 0, 0, 0], ["O", "8c", 0.1096, 0.1096, 0.1096], ["O", "24g", 0.1541, 0.1541, 0.5422]], "relaxed_in": "r²SCAN", "starting_structure": "a calculated one from the Materials Project", "before_relaxation": {"space_group": "I-43m", "cell": {"a": 9.46}, "sites": [["Ca", "8c", 0.249, 0.249, 0.249], ["Al", "12d", 0.25, 0.5, 0], ["W", "2a", 0, 0, 0], ["O", "8c", 0.1104, 0.1104, 0.1104], ["O", "24g", 0.1534, 0.1534, 0.5437]]}}, "values": {"volume_Å3_per_atom": 15.18, "density_g_per_cm3": 3.09, "formation_energy_eV_per_atom": -3.186, "cohesive_energy_eV_per_atom": 6.25, "band_gap_eV": 4.5, "least_direct_gap_eV": 4.5, "magnetic_order": "none"}, "notes_on_the_results": {"notes": ["Relaxed Ca₄Al₆WO₁₆: space group I-43m, 27 atoms in the primitive cell, 15.18 Å³ per atom, 3.09 g/cm³", "Neighbours: Ca has 7 O (1 at 2.27, 3 at 2.32 and 3 at 3.01 Å). Al has 4 O at 1.74 Å [AlO₄ tetrahedron, angles 105 to 118°]. W has 4 O at 1.78 Å [WO₄ tetrahedron]. O1 has 1 W at 1.78 Å and 1 Ca at 2.27 Å. O2 has 2 Al at 1.74 Å (143° apart) and 2 Ca at 2.32 and 3.01 Å. The shortest Ca–Al distance is 3.31 Å and Al–Al 3.31 Å.", "Formation energy: −3.186 eV per atom, from fcc Ca (space group Fm-3m), fcc Al (space group Fm-3m), bcc W (space group Im-3m) and O₂ molecules.", "Magnetism: no moments survive from a start with parallel spins.", "Band gap (r²SCAN): 4.50 eV, direct, at Γ."]}, "run_times": {"this_calculation": ["The learned potential PET-MAD, first guess at the structure, which DFT may not use (27 atoms): 17 s on 4 vCPUs (AMD EPYC).", "VASP, r²SCAN single point, 2 runs (27 atoms): 5.4 min (4×4×4 k-mesh) and 5.6 min (3×3×3 k-mesh, spin-polarised, light settings) on 4 vCPUs (AMD EPYC).", "The learned potential PET-OMat, finite-difference Hessian to precondition DFT's relaxation (27 atoms): 15 s on 4 vCPUs (AMD EPYC).", "VASP, r²SCAN relaxation (27 atoms, 3×3×3 k-mesh, 3 steps): 5.4 min on 16 vCPUs (AMD EPYC).", "VASP, r²SCAN single point with band energies (27 atoms, 3×3×3 k-mesh, bands at 24 k-points): 4.8 min on 16 vCPUs (AMD EPYC).", "Together these used 3.5 vCPU-hours."]}}